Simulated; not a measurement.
{"formula": "LiPbYCl6", "space_group": "P-31c", "property": "orbital make-up of the electronic states", "method": {"name": "r²SCAN+rVV10, with Löwdin's projections of the states", "program": "our DFT code", "known_error": "In our tests on 61 crystals, our DFT code and VASP agreed within 0.05 eV on a centre and 1 point on a share nine times in ten, but another choice of orbitals often changes a share by 10 to 60% of itself, and typically moves a centre by 0.1 eV, or by 0.3 for an early metal's d and 0.7 for a metal's p."}, "notes": ["Our DFT code projects the states on free atoms' orbitals, made orthogonal by Löwdin's method, and our own script averages over energy, so counts and shares are approximate.", "A shell's centre is the mean energy of the middle 80% of its filled states, over all its element's atoms, and its marks are the means around their 10% and 90% points. Its count includes its share of the bonds, so a formally empty shell has one too.", "Energies are from the valence-band top, and states are counted down to −17 eV. A shell may have gaps between its marks, so its centre is a mean and needn't be a level. Weight in a distant band can pull a mark far out, and the centre too.", "The shares of the highest filled and the lowest empty state are means over any states that are degenerate with them. Those within 0.3 eV can differ, since a flatter band nearby can outweigh that state.", "The rest of the states lies in shells that aren't named, such as most elements' outer s, or in no orbital, as between the atoms. Most metals' empty p shells aren't projected on, so their neighbours' counts and shares take in part of that weight.", "The d shell of Y is wide enough to take in part of the neighbours' states, so its weight in the filled states can be too high.", "These states are calculated without spin–orbit coupling, which would split Pb 6p.", "The remaining notes are on the crystal's structure and ground state.", "The gap of a halide in r²SCAN+rVV10 is typically 25 to 35% too narrow, by our tests.", "With spin–orbit coupling a gap in r²SCAN+rVV10 is usually too narrow, so it needn't be nearer the real one than the gap without."], "structure": {"cell": {"a": 6.656, "c": 12.399}, "sites": [["Li", "2c", "1/3", "2/3", 0.25], ["Pb", "2b", 0, 0, 0], ["Y", "2d", "2/3", "1/3", 0.25], ["Cl", "12i", 0.0091, 0.3633, 0.1313]], "relaxed_in": "r²SCAN+rVV10", "starting_structure": "a calculated one from the Alexandria database"}, "values": {"filled_shells": {"Pb 6s": {"electrons_per_atom": 2.0, "centre_eV": -5.84, "lower_mark_eV": -7.3, "upper_mark_eV": -0.4}, "Pb 6p": {"electrons_per_atom": 1.2, "centre_eV": null, "lower_mark_eV": null, "upper_mark_eV": -1.8}, "Y 4d": {"electrons_per_atom": 1.6, "centre_eV": null, "lower_mark_eV": null, "upper_mark_eV": -1.4}, "Cl 3p": {"electrons_per_atom": 5.5, "centre_eV": -1.81, "lower_mark_eV": -3.0, "upper_mark_eV": -0.8}}, "shares_within_0.3_eV_of_the_valence_band_top_percent": {"Cl 3p": 78, "Pb 6s": 18, "Y 4d": 1, "the rest": 2}, "shares_within_0.3_eV_of_the_conduction_band_bottom_percent": {"Pb 6p": 45, "Y 4d": 41, "Cl 3p": 5, "the rest": 9}, "shares_of_the_highest_filled_state_percent": {"Cl 3p": 79, "Pb 6s": 20, "the rest": 1}, "shares_of_the_lowest_empty_state_percent": {"Pb 6p": 46, "Y 4d": 44, "Cl 3p": 3, "the rest": 7}}, "ground_state": {"method": "r²SCAN+rVV10", "program": "our DFT code", "energy_above_hull_meV_per_atom": 24, "magnetic_order": "none"}, "notes_on_the_results": {"notes": ["Part of Pb 6p lies far down, among the s bands, which pull its lower mark down to −14.0 eV, and can pull its centre too, which comes out at −4.43 eV, so neither is given as a value.", "Part of Y 4d lies far down, among the s bands, which pull its lower mark down to −14.0 eV, and can pull its centre too, which comes out at −3.90 eV, so neither is given as a value."]}, "run_times": {"this_property": ["Our DFT code, r²SCAN+rVV10 single point with density of states (18 atoms, 75 k-points, 500-point k-mesh for the density of states): 33 s on 16 vCPUs (Intel Xeon)."]}}